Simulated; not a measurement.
{"formula": "GaP", "space_group": "P4_2/mnm", "property": "effective masses", "method": {"name": "r²SCAN without spin–orbit coupling or phonons, as the bare bands' conductivity masses, averaged over each edge's carriers at 300 K", "program": "The DFT code and BoltzTraP2 26.3.1", "known_error": "In our tests against HSE06 with spin–orbit coupling, r²SCAN's mean masses were 8% off for the electrons of 12 semiconductors and 13% off for the holes of nine, which were mostly too light."}, "notes": ["A carrier's mass is the harmonic mean over directions.", "The distance to the next band is the least at one k-point, among the states within 0.1 eV of the edge.", "Spin–orbit coupling splits a degenerate valence top, and can make the holes' density-of-states mass lighter.", "The remaining notes are on the crystal's structure and ground state.", "The gap in r²SCAN is typically 20 to 30% too narrow, by our tests."], "structure": {"cell": {"a": 6.655, "c": 3.859}, "sites": [["Ga", "4f", 0.1758, 0.1758, 0], ["P", "4g", 0.1832, 0.8168, 0]], "relaxed_in": "r²SCAN", "starting_structure": "a calculated one from the Alexandria database"}, "values": {"electron_mass_mₑ": 0.28, "electron_masses_by_direction_mₑ": {"in the ab plane": 0.25, "along c": 0.38}, "electron_density_of_states_mass_mₑ": 0.45, "effective_density_of_conduction_states_at_300_K_per_cm3": 7.5e+18, "conduction_bottom_at": "A", "distance_to_the_next_conduction_band_eV": 0.0, "hole_mass_mₑ": 0.61, "hole_masses_by_direction_mₑ": {"in the ab plane": 0.51, "along c": 0.98}, "hole_density_of_states_mass_mₑ": 1.3, "effective_density_of_valence_states_at_300_K_per_cm3": 3.7e+19, "valence_top_at": "Γ", "distance_to_the_next_valence_band_eV": 0.0}, "measured": ["Measured on GaP (F-43m): electron mass 0.25 m_e (n-type, cyclotron mass, B along [100], pulsed-field cyclotron resonance).", "Measured on GaP (zincblende, F-43m): electron mass 0.35 m_e.", "Measured on GaP (zincblende, F-43m): electron mass 0.35 m_e (X minimum).", "Measured on GaP (F-43m): hole mass 0.6 m_e (single value).", "Measured on GaP (F-43m): hole mass 0.5 m_e (298 K).", "Measured on GaP (phase not stated): hole mass 0.6 m_e (4 K).", "Measured on GaP (zincblende, F-43m): hole mass 0.5 m_e (300 K).", "Measured on GaP (F-43m): hole mass 0.67 m_e (300 K).", "Measured on GaP (sphalerite, F-43m): hole mass 0.67 m_e.", "Measured on GaP (F-43m): hole mass 0.6 m_e (weighted average)."], "ground_state": {"method": "r²SCAN", "program": "dft", "energy_above_hull_meV_per_atom": 91, "magnetic_order": "none"}, "notes_on_the_results": {"notes": ["Two bands meet at the conduction bottom.", "Two bands meet at the valence top.", "The remaining notes are on the crystal's structure and ground state.", "The crystal lies 91 meV per atom above another structure of this formula, a measured one (COD 9008846) in space group F-43m."]}, "run_times": {"this_property": ["r²SCAN single point with band energies, 2 runs (8 atoms, 48 k-points): 5 s (bands at 1 k-point) and 8 s (bands at 42 k-points) on 4 vCPUs (AMD EPYC).", "r²SCAN single point with band energies, 5 runs (8 atoms, 48 k-points): from 5 s (bands at 208 k-points) to 8 s (bands at 320 k-points) on 16 vCPUs (AMD EPYC), summing to 31 s.", "BoltzTraP2, band interpolation and Boltzmann transport (8 atoms, 6 bands, 641 irreducible k-points): 16 s on 4 vCPUs (AMD EPYC).", "Together these used 10 vCPU-minutes."]}}